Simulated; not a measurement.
{"formula": "La2Ni4IrSn3", "space_group": "P-4m2", "property": "magnetic moments under pressure", "method": {"name": "r²SCAN, from cells of slightly less and more volume with the shape and atoms relaxed, at 0 K", "program": "dft", "known_error": "In our tests of r²SCAN on three strongly magnetic metals, the net moment's fall with pressure was within 12% of the measured one in two of them, but three times too small in YFe₂, and in 29 crystals whose d ln m/d ln V was 1 or more, another meta-GGA found no magnetic order in half, and typically differed by a factor of two in the rest."}, "notes": ["The values leave out spin–orbit coupling.", "The remaining notes are on the crystal's structure and ground state.", "The magnetic orders were compared without spin–orbit coupling, which is strong on Ir, and can change which is lowest."], "caution": "Some of these results are doubtful; see the notes after them.", "structure": {"cell": {"a": 4.335, "c": 10.357}, "sites": [["La", "2g", 0, 0.5, 0.2555], ["Ni", "1a", 0, 0, 0], ["Ni", "1b", 0.5, 0.5, 0], ["Ni", "2g", 0, 0.5, 0.6264], ["Ir", "1c", 0.5, 0.5, 0.5], ["Sn", "1d", 0, 0, 0.5], ["Sn", "2g", 0, 0.5, 0.8747]], "relaxed_in": "r²SCAN", "starting_structure": "a calculated one from the Alexandria database"}, "values": {"log_moment_slope_with_log_volume": 5.46, "hydrostatic_bulk_modulus_GPa": 111}, "ground_state": {"method": "r²SCAN", "program": "dft", "energy_above_hull_meV_per_atom": 102, "magnetic_order": "ferromagnetic", "kind_of_order_is_decided_in_this_method": false}, "notes_on_the_results": {"notes": ["With 2% less and more volume (steps of 0.02 in ln V), and the shape and atoms relaxed, in the same magnetic order, the pressure changes by +2.32 and −2.12 GPa, which is a bulk modulus of 111 GPa. Each 1% of volume changes a by 0.39% and c by 0.21%.", "The integral of the spin density's size, which is 0.13 μB per atom, changes by −11.79% when squeezed and by +10.06% when stretched, so d ln m/d ln V is 5.46. The net moment changes by −0.100 and +0.088 μB per formula unit.", "Its elastic constants didn't settle whether the structure is mechanically stable, and these results are for it with its symmetry kept.", "The remaining notes are on the crystal's structure and ground state.", "The magnetic order is undecided, since the lowest states are too close to rank with confidence. DFT often gives a metal weak moments that the real one lacks, so this one's may not be real."]}, "run_times": {"this_property": ["r²SCAN relaxation in a fixed cell, 7 runs (10 atoms, 432 k-points, spin-polarised): from 36 s (2 steps) to 79 s (4 steps) on 16 vCPUs (Intel Xeon), summing to 5.9 min."]}}